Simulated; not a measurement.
{"material": "amorphous Ba₂Sc₂O₅ on GaN", "family": "amorphous insulators on GaN and silicon carbide", "design": {"channel": "GaN", "host": "Ba", "guest": "Sc", "share": 0.5, "nitrogen": 0}, "what": "one cell of amorphous Ba₂Sc₂O₅", "formula": "Ba22Sc22O55", "method": "Quenched from the melt with the learned potential PET-MAD, which also gave the vibrations, and relaxed with its cell in r²SCAN (our DFT code). The gap with vibrations is from one snapshot, so its difference from the gap at rest is noisy. A gap is at Γ. It passes over one filled level for every 20 anions, and up to as many empty ones that are spread over fewer than ten atoms. Our DFT code is version 0.2.0, and VASP is version 6.6.1, in our patched build r10. PET-MAD gives forces in two ways, as the gradient of its energy and by a quicker direct prediction, which needn't agree with it. This cell was quenched with the gradient, and the glasses in the method's own check against measurements with the direct forces. The optical permittivity is from r²SCAN in VASP.", "check_against_measurements": {"summary": "Barriers for holes were compared with 18 photoemission values from three groups, mostly of simple oxides on GaN. A change of insulator within one group's values was 0.63 eV off, against 1.03 eV for predicting no change, but among the metal oxides alone it was hardly better than predicting no change. Barriers for electrons failed the same check (1.6 eV off, no better than no change), and oxynitrides, the interface's own dipole and the other properties are unchecked.", "properties": {"barrier for holes": {"bar": "missed, with an error in a change of 0.63 eV, where 0.5 was allowed and predicting no change gives 1.03", "least_change_taken_as_resolved": "0.65 eV"}}, "failed": {"barrier for electrons": "an error in a change of 1.63 eV, against a bar of 0.50 and 1.60 for predicting no change"}}, "known_limit": "Against 12 measured cases on GaN and SiC, ten of this method's conduction edges were within about 0.8 eV, as often high as low. MgO's was about 3 eV too low, and that of an oxide of Al and Ti 1.5 eV too high. So a change in the barrier for electrons between insulators was no better than predicting none.", "caveats": ["By our own rule, a cell is partly crystallised if its cations' strongest Bragg peak is over half a perfect crystal's. Glassy ones have 0.15 to 0.4 of it, and some lie between.", "The hybrid's gaps of these glasses can miss those of real films by about 2 eV either way. Silica's is 9.9 eV against a measured 8.9 (Afanas'ev and Stesmans, 2000), and MgO's barriers on GaN are 2.3 eV for holes and 0.1 for electrons, against a measured 1.2 and 2.8 (Supardan and colleagues, 2019)."], "quench_ps": 13.8, "partly_crystallised": false, "density_g_cm3": 4.356, "optical_permittivity_zz": 3.446, "gap_ev": {"r2scan": 3.381, "hse06": 4.284, "dielectric_dependent_pbe0": 5.348, "dielectric_dependent_pbe0_with_vibrations": 5.116}, "cations": {"Ba": {"anions_around": 5.955, "median_bond_angstrom": 2.732}, "Sc": {"anions_around": 4.591, "median_bond_angstrom": 2.025}}, "largest_force_left_ev_angstrom": 0.048, "structure_from_learned_potential": {"lattice_angstrom": [[12.353, 0.0, 0.0], [0.0, 12.353, 0.0], [0.0, 0.0, 12.353]], "sites_fractional": [["Ba", 0.7937, 0.8264, 0.3215], ["O", 0.4289, 0.9957, 0.2755], ["O", 0.8722, 0.5716, 0.7308], ["Sc", 0.9188, 0.2663, 0.2745], ["Ba", 0.0052, 0.7398, 0.0365], ["Sc", 0.2776, 0.8494, 0.815], ["Sc", 0.2353, 0.0722, 0.4376], ["Ba", 0.1582, 0.3489, 0.4862], ["O", 0.3812, 0.7146, 0.8518], ["O", 0.8083, 0.2866, 0.7372], ["O", 0.7242, 0.9749, 0.8853], ["Ba", 0.5671, 0.1144, 0.4753], ["O", 0.1364, 0.1408, 0.535], ["Sc", 0.668, 0.2118, 0.1823], ["O", 0.4228, 0.4371, 0.9766], ["Sc", 0.4371, 0.973, 0.6634], ["Ba", 0.2533, 0.9228, 0.1327], ["O", 0.5143, 0.6015, 0.6426], ["Ba", 0.7889, 0.4835, 0.1501], ["Sc", 0.1515, 0.5753, 0.2484], ["O", 0.439, 0.8339, 0.0929], ["O", 0.585, 0.0709, 0.1135], ["Sc", 0.3028, 0.3236, 0.9738], ["O", 0.3358, 0.2591, 0.8388], ["Sc", 0.865, 0.4206, 0.6646], ["Ba", 0.333, 0.5954, 0.5179], ["Sc", 0.4147, 0.1487, 0.2306], ["O", 0.7593, 0.2943, 0.287], ["Sc", 0.5381, 0.9082, 0.1858], ["Ba", 0.5929, 0.7122, 0.9893], ["Ba", 0.4401, 0.4262, 0.2012], ["O", 0.1229, 0.5839, 0.9654], ["Sc", 0.0826, 0.824, 0.3258], ["O", 0.5807, 0.2843, 0.593], ["Ba", 0.0076, 0.8192, 0.6407], ["Ba", 0.9385, 0.5507, 0.4115], ["O", 0.5382, 0.2333, 0.2854], ["Ba", 0.9392, 0.1558, 0.6237], ["O", 0.5572, 0.0701, 0.7243], ["O", 0.6942, 0.8706, 0.1264], ["Ba", 0.4811, 0.1114, 0.9163], ["O", 0.5687, 0.9142, 0.5688], ["O", 0.6648, 0.5192, 0.9029], ["O", 0.226, 0.4631, 0.1584], ["O", 0.1891, 0.8522, 0.953], ["Sc", 0.6622, 0.2135, 0.7099], ["Ba", 0.712, 0.6633, 0.6062], ["O", 0.1397, 0.3433, 0.9652], ["O", 0.1961, 0.9246, 0.3786], ["O", 0.9927, 0.3583, 0.3723], ["Sc", 0.5863, 0.6448, 0.2917], ["Sc", 0.6781, 0.959, 0.68], ["Sc", 0.4829, 0.7286, 0.7298], ["O", 0.066, 0.0442, 0.044], ["O", 0.289, 0.1824, 0.3283], ["Sc", 0.5818, 0.3948, 0.953], ["Ba", 0.3071, 0.6423, 0.0232], ["O", 0.5795, 0.5748, 0.1504], ["O", 0.1483, 0.9186, 0.745], ["O", 0.7404, 0.6243, 0.3341], ["O", 0.7382, 0.0921, 0.6104], ["O", 0.3514, 0.2125, 0.0911], ["O", 0.5704, 0.8064, 0.3123], ["O", 0.177, 0.7359, 0.2183], ["O", 0.8115, 0.8549, 0.6756], ["O", 0.5882, 0.2791, 0.8439], ["Ba", 0.2174, 0.1311, 0.7268], ["O", 0.3593, 0.9859, 0.8075], ["Ba", 0.6395, 0.4013, 0.4328], ["Ba", 0.1542, 0.2443, 0.1775], ["O", 0.1625, 0.5542, 0.4028], ["Ba", 0.9248, 0.239, 0.9378], ["O", 0.6274, 0.7878, 0.777], ["Ba", 0.4524, 0.4047, 0.7199], ["O", 0.3647, 0.0444, 0.5382], ["O", 0.9735, 0.8808, 0.2171], ["O", 0.8153, 0.1075, 0.1185], ["Sc", 0.9614, 0.0326, 0.1614], ["O", 0.0061, 0.1274, 0.2757], ["O", 0.9139, 0.4674, 0.9638], ["Sc", 0.7962, 0.8358, 0.8405], ["O", 0.2732, 0.4531, 0.6358], ["O", 0.0127, 0.3698, 0.6413], ["O", 0.9517, 0.8656, 0.8696], ["O", 0.3702, 0.8184, 0.6514], ["Sc", 0.7173, 0.0014, 0.0435], ["O", 0.6435, 0.3316, 0.0859], ["O", 0.485, 0.5493, 0.3708], ["Ba", 0.4064, 0.8537, 0.4289], ["O", 0.8051, 0.7074, 0.9445], ["O", 0.0264, 0.1087, 0.8092], ["Ba", 0.1287, 0.4685, 0.7832], ["O", 0.7886, 0.4758, 0.5388], ["O", 0.9649, 0.3284, 0.1337], ["Sc", 0.8175, 0.5618, 0.8804], ["O", 0.9782, 0.7709, 0.4328], ["Sc", 0.0561, 0.463, 0.0518], ["Sc", 0.0675, 0.9703, 0.8863], ["O", 0.0029, 0.5629, 0.1844]]}, "structure_after_r2scan": {"lattice_angstrom": [[12.263, 0.273, 0.039], [0.273, 12.361, -0.322], [0.039, -0.322, 12.313]], "sites_fractional": [["Ba", 0.7916, 0.8275, 0.3219], ["O", 0.4264, 0.0054, 0.2896], ["O", 0.8761, 0.5693, 0.7281], ["Sc", 0.9164, 0.277, 0.2732], ["Ba", 0.0038, 0.7423, 0.0379], ["Sc", 0.2872, 0.8462, 0.814], ["Sc", 0.2489, 0.0743, 0.4307], ["Ba", 0.1657, 0.3492, 0.4835], ["O", 0.3877, 0.7082, 0.8512], ["O", 0.8088, 0.2877, 0.7268], ["O", 0.7133, 0.9701, 0.8926], ["Ba", 0.5575, 0.1106, 0.4741], ["O", 0.1498, 0.1461, 0.5333], ["Sc", 0.6668, 0.2205, 0.1907], ["O", 0.4187, 0.4404, 0.9753], ["Sc", 0.4478, 0.9629, 0.6625], ["Ba", 0.2467, 0.9292, 0.1359], ["O", 0.5234, 0.5832, 0.6364], ["Ba", 0.7838, 0.4856, 0.1435], ["Sc", 0.1524, 0.5778, 0.2474], ["O", 0.4341, 0.8384, 0.0994], ["O", 0.5709, 0.0759, 0.1248], ["Sc", 0.2985, 0.3286, 0.9794], ["O", 0.3337, 0.2595, 0.8401], ["Sc", 0.8658, 0.417, 0.6567], ["Ba", 0.3282, 0.6013, 0.5276], ["Sc", 0.4212, 0.1532, 0.2279], ["O", 0.756, 0.314, 0.2881], ["Sc", 0.5334, 0.9131, 0.1928], ["Ba", 0.592, 0.7135, 0.9937], ["Ba", 0.4376, 0.4306, 0.203], ["O", 0.1238, 0.5792, 0.9667], ["Sc", 0.0816, 0.8299, 0.3263], ["O", 0.5749, 0.2838, 0.5932], ["Ba", 0.009, 0.7946, 0.65], ["Ba", 0.9385, 0.5539, 0.4065], ["O", 0.5357, 0.2424, 0.2949], ["Ba", 0.9487, 0.1499, 0.6136], ["O", 0.563, 0.0705, 0.7181], ["O", 0.692, 0.876, 0.1314], ["Ba", 0.4857, 0.1174, 0.9134], ["O", 0.582, 0.9021, 0.5675], ["O", 0.6728, 0.515, 0.9199], ["O", 0.2238, 0.4591, 0.1504], ["O", 0.1932, 0.8533, 0.9514], ["Sc", 0.6648, 0.216, 0.7042], ["Ba", 0.7173, 0.6667, 0.5966], ["O", 0.1342, 0.3348, 0.9659], ["O", 0.1991, 0.9298, 0.369], ["O", 0.0094, 0.3661, 0.3573], ["Sc", 0.5846, 0.6488, 0.2922], ["Sc", 0.6902, 0.9645, 0.6688], ["Sc", 0.4926, 0.7122, 0.7307], ["O", 0.055, 0.0441, 0.0414], ["O", 0.2909, 0.1912, 0.3292], ["Sc", 0.5806, 0.3975, 0.957], ["Ba", 0.3068, 0.6439, 0.0223], ["O", 0.573, 0.5765, 0.1492], ["O", 0.1527, 0.9028, 0.7417], ["O", 0.7403, 0.627, 0.333], ["O", 0.7443, 0.09, 0.5979], ["O", 0.3534, 0.2195, 0.0919], ["O", 0.5704, 0.8111, 0.3118], ["O", 0.1758, 0.735, 0.2152], ["O", 0.8124, 0.8475, 0.6783], ["O", 0.5915, 0.2805, 0.8434], ["Ba", 0.2192, 0.1239, 0.7283], ["O", 0.3669, 0.9818, 0.8077], ["Ba", 0.626, 0.4109, 0.4451], ["Ba", 0.1512, 0.2458, 0.1792], ["O", 0.1652, 0.5627, 0.4025], ["Ba", 0.9273, 0.2382, 0.9346], ["O", 0.6364, 0.7614, 0.7841], ["Ba", 0.4427, 0.4034, 0.7283], ["O", 0.3693, 0.0346, 0.5416], ["O", 0.9717, 0.8869, 0.2194], ["O", 0.8026, 0.1102, 0.1286], ["Sc", 0.9532, 0.0359, 0.1627], ["O", 0.0004, 0.1339, 0.2754], ["O", 0.9186, 0.467, 0.9561], ["Sc", 0.7908, 0.8299, 0.8426], ["O", 0.2663, 0.461, 0.6397], ["O", 0.014, 0.3582, 0.6347], ["O", 0.9507, 0.859, 0.8673], ["O", 0.3848, 0.8083, 0.6509], ["Sc", 0.7065, 0.004, 0.0514], ["O", 0.6321, 0.3306, 0.0899], ["O", 0.4764, 0.5685, 0.3714], ["Ba", 0.4, 0.8436, 0.4253], ["O", 0.8076, 0.7081, 0.9504], ["O", 0.0261, 0.099, 0.804], ["Ba", 0.1188, 0.4604, 0.7849], ["O", 0.7931, 0.4715, 0.5304], ["O", 0.9566, 0.3311, 0.1302], ["Sc", 0.8185, 0.5622, 0.879], ["O", 0.9792, 0.7778, 0.433], ["Sc", 0.055, 0.4632, 0.0519], ["Sc", 0.0659, 0.9626, 0.8832], ["O", 0.0017, 0.568, 0.1861]]}, "run_times": ["r²SCAN and HSE06 on the channel's crystal in our DFT code (4 atoms): 11 s on 16 vCPUs (Intel Xeon).", "melt and quench of the insulator on the channel with PET-MAD, 10 runs (276 atoms): 1,016 to 2,863 s each on 16 vCPUs (AMD EPYC, Intel Xeon).", "r²SCAN relaxation of the stack in our DFT code, 10 runs (366 atoms): 542 to 1,693 s each on 16 vCPUs (Intel Xeon).", "melt, quench and vibrations of the glass with PET-MAD, on its energy's gradient, 6 runs (99 atoms): 3,218 to 3,469 s each on 4 vCPUs (AMD EPYC).", "r²SCAN relaxation of the glass in our DFT code, 6 runs (99 atoms): 123 to 470 s each on 16 vCPUs (AMD EPYC, Intel Xeon).", "levels of the glass in our DFT code, once with HSE06 and twice with dielectric-dependent PBE0, 6 runs (99 atoms): 305 to 366 s each on 16 vCPUs (AMD EPYC)."]}